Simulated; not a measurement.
{"formula": "Pt2SnS6", "space_group": "C2/m", "property": "point defect", "of": {"defect": "Cr on Sn's site"}, "method": {"name": "HSE06 supercell at one k-point, with the atoms held where r²SCAN+rVV10 left them after a search in PBEsol, and corrected for its size", "program": "VASP 6.6.1, with our DFT code for the band gap and the permittivities, and pydefect 0.10.1 for the correction", "known_error": "Twelve levels of V to Ni in five semiconductors, none an oxide or halide, lay 0.2 eV too near the valence band on average and up to 0.75."}, "notes": ["Charges from +2 to −2 were calculated, in a supercell of 54 atoms whose images lie 10.7 Å apart. There, at one mean-value k-point, away from Γ, VASP relaxed 29 defect structures with PBEsol, and then, with r²SCAN+rVV10, the best at each charge that the defect held. A relaxation stops, often at its first step in the second functional, once it is predicted to gain under 4 meV more in the first or 8 meV in the second, and that gain is counted. One that runs out of steps may have up to 50 meV left. The size correction (after Kumagai and Oba) uses a static permittivity of 6.4 to 16.0 by axis.", "Where Cr has a partly filled d or f shell, its levels are less sure, since its structures and spins come from semilocal functionals, and a hybrid too can misplace such a shell.", "Only the nearest neighbours are listed, so longer bonds may be left out.", "The remaining notes are on the crystal's structure and ground state.", "The gap in r²SCAN+rVV10 is typically 20 to 30% too narrow, by our tests."], "caution": "Some of these results are doubtful; see the notes after them.", "structure": {"cell": {"a": 11.417, "b": 3.579, "c": 9.937, "beta": 113.78}, "sites": [["Pt", "4i", 0.3312, 0, 0.6641], ["Sn", "2a", 0, 0, 0], ["S", "4i", 0.0165, 0, 0.2647], ["S", "4i", 0.3206, 0, 0.42], ["S", "4i", 0.3257, 0, 0.9016]], "relaxed_in": "r²SCAN+rVV10", "starting_structure": "a calculated one from the Alexandria database"}, "values": {"host_band_gap_eV": 1.93, "stable_charges": [0, -1], "further_charges_may_be_stable": true, "transition_levels": [{"charges": "0/-1", "above_valence_band_eV": null, "below_conduction_band_eV": null}]}, "ground_state": {"method": "r²SCAN+rVV10", "program": "our DFT code", "energy_above_hull_meV_per_atom": 0, "magnetic_order": "none"}, "notes_on_the_results": {"notes": ["VASP then ran HSE06 on four of the defect's structures and on the perfect cell, with the atoms held. Those are the states that were stable in r²SCAN or might become so, with any other spin that lay lowest in PBEsol but that neither of the two could hold, and the hybrid hasn't tested any other charge. The valence-band top is the perfect cell's highest level, moved by r²SCAN's step from its k-point to the true top, and the gap of 1.9 eV is HSE06's by our DFT code. These values leave out spin–orbit coupling, which widens the ground state's gap by 0.02 eV.", "As the Fermi level rises through the gap, the defect's charge goes from 0 to −1. (0/−1) isn't settled: at a charge of 0, a further hole may well be held like the one before it, but this method can't show by how much. It isn't known whether the defect can turn positive.", "Counting from the valence-band top, the study from r²SCAN+rVV10's energies, in the same gap, has (0/−1) not settled.", "At a charge of −1, with three unpaired electrons and 86% of the atoms' spin on one Cr, it has 6 S at 2.42 Å, where Sn had 6 S at 2.56 Å.", "In HSE06 some of the charge is in a band at a charge of +2, 0 and −2, so those are left out.", "These further numbers aren't settled. A state at a charge of 0 isn't counted, since some of the charge is in a band. If it is counted, then by HSE06's own states, at +2, 0, −1 and −2, (0/−1) lies 0.31 eV above the valence-band top. The energy of so spread a hole depends on the cell. At its one k-point, the perfect crystal's highest filled level lies 0.09 eV below the valence-band top, and the hole gains up to 0.12 eV by exchange with itself."]}, "run_times": {"this_property": ["Our DFT code, r²SCAN single point, 2 runs (9 atoms): 9 s (54 k-points) and 17 s (240 k-points) on 4 vCPUs (AMD EPYC).", "Our DFT code, r²SCAN single point with band energies, 4 runs (9 atoms, 54 k-points): from 10 s (bands at 15 k-points) to 17 s (bands at 103 k-points) on 4 vCPUs (AMD EPYC), summing to 50 s.", "Our DFT code, HSE06 single point with band energies (9 atoms, 120 k-points, bands at 8 k-points): 2.9 min on 16 vCPUs (Intel Xeon).", "Our DFT code, r²SCAN single point with band energies (9 atoms, 135 k-points, bands at 4 k-points): 14 s on 4 vCPUs (Intel Xeon).", "Our DFT code, r²SCAN DFPT Γ-point phonons, permittivity and Born charges with their ground state (9 atoms, 120 k-points, further k-points of its own for the field's response): 1.8 min on 16 vCPUs (Intel Xeon).", "pydefect, finite-size charge corrections, 30 runs: 2 to 4 s each on 4 vCPUs (Intel Xeon), summing to 86 s.", "Its runs, timed or not, include those on the perfect crystal, and the semilocal search for the defect's structures."]}}